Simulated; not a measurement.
{"formula": "La2Co5AlB2", "space_group": "P4/mbm", "property": "relaxed structure and formation energy", "method": {"name": "r²SCAN", "program": "dft", "known_error": "On magnetic metals in our tests, it missed measured formation enthalpies by 0.08 eV per atom and volumes by 2% on average. Its competing phases and elements may have used any of our builds. Put on one zero, their energies agreed within 0.13 meV per atom in nine of ten, but about one magnetic run in fifty ended in another state."}, "notes": ["A learned potential took the relaxation's first steps, and DFT finished it. No distortion of lower symmetry was looked for, except any that an order of spins or orbitals brings, so the crystal may be unstable against one.", "The hull is built from a list of measured and predicted phases of these elements, in the same method. Most of those were relaxed by a learned potential and then loosely by DFT, which in a few left the potential's cell as it was.", "In our tests the cohesive energies of 22 transition metals missed by 0.4 eV per atom on average, and a compound carries its elements' errors in proportion.", "The states at the Fermi level are averaged over about 0.1 eV.", "A label such as Co1 counts that element's sites, in the structure's order.", "Our list of phases has no other structure of this formula, so none was compared.", "r²SCAN puts the magnetic metals Cr, Fe and Co too low in energy beside many of their compounds, so one that has been made can seem unstable, most of all where that element is among its competing phases. In our tests, the formation energies of CoSb, Co₂P, Zr₂Co, HfCo₂, FeGe, FeSi and Cr₃Si lay about 0.1 to 0.2 eV per atom above measured ones, but those of Pt's alloys with Cr or Fe (CrPt₃, FePt, FePt₃ and Fe₃Pt) lay about as far below.", "A non-collinear magnetic order, of which none was calculated, may be lower.", "r²SCAN can give a metal moments that are too large, or that the real one lacks, and can choose the wrong order."], "caution": "Some of these results are doubtful; see the notes after them.", "values": {"formation_energy_eV_per_atom": -0.113, "energy_above_hull_meV_per_atom": 228, "cohesive_energy_eV_per_atom": 4.86, "band_gap_eV": 0.0, "states_at_fermi_level_per_eV_per_atom": 0.28, "unenhanced_sommerfeld_coefficient_mJ_per_K2_per_mol_of_atoms": 0.67, "density_g_per_cm3": 7.67, "volume_Å3_per_atom": 13.44, "magnetic_order": "ferrimagnetic", "kind_of_order_is_decided_in_this_method": false, "net_moment_μB_per_formula_unit": 0.68, "dimensions_of_bonding": 3, "is_polar": false, "nearest_neighbours_Å": {"Co–B": 2.12, "La–B": 2.73, "Co–Al": 2.76}, "neighbours": {"La": "3 B (1 at 2.73 and 2 at 2.85 Å), 10 Co (2 at 2.84, 4 at 2.87 and 4 at 2.89 Å) and 2 La at 3.03 Å", "Co1": "4 B at 2.16 Å, 4 Co at 2.58 Å and 4 La at 2.84 Å", "Co2": "2 B at 2.12 Å (91° apart), 2 Co at 2.58 and 2.63 Å, 2 Al at 2.76 Å and 4 La (2 at 2.87 and 2 at 2.89 Å)", "Al": "8 Co at 2.76 Å and 2 Al at 3.03 Å", "B": "6 Co (4 at 2.12 and 2 at 2.16 Å) and 3 La (1 at 2.73 and 2 at 2.85 Å) [BCo₆La₃ tricapped trigonal prism]"}, "shortest_distances_of_other_pairs_Å": {"La–Al": 3.46}, "lowest_mixture_of_other_formulas": [{"formula": "LaCo2B2", "space_group": "I4/mmm", "share_of_atoms": 0.5, "formation_energy_eV_per_atom": -0.437, "structure_is_from": "the Materials Project"}, {"formula": "CoAl", "space_group": "Pm-3m", "share_of_atoms": 0.2, "formation_energy_eV_per_atom": -0.537, "structure_is_from": "the Materials Project"}, {"formula": "LaCo3", "space_group": "R-3m", "share_of_atoms": 0.2, "formation_energy_eV_per_atom": -0.036, "structure_is_from": "Alexandria"}, {"formula": "LaCo", "space_group": "P6_3/mmc", "share_of_atoms": 0.1, "formation_energy_eV_per_atom": -0.07, "structure_is_from": "our own calculations"}], "energy_above_that_mixture_meV_per_atom": 228}, "structure": {"cell": {"a": 9.418, "c": 3.031}, "sites": [["La", "4g", 0.1801, 0.6801, 0], ["Co", "2c", 0, 0.5, 0.5], ["Co", "8j", 0.0676, 0.235, 0.5], ["Al", "2a", 0, 0, 0], ["B", "4g", 0.3849, 0.8849, 0]], "relaxed_in": "r²SCAN", "before_relaxation": {"source": "a guess, made by putting other elements into a known structure and scaling its cell", "space_group": "P4/mbm", "cell": {"a": 9.305, "c": 3.097}, "sites": [["La", "4g", 0.1764, 0.6764, 0], ["Co", "2c", 0, 0.5, 0.5], ["Co", "8j", 0.0688, 0.223, 0.5], ["Al", "2a", 0, 0, 0], ["B", "4g", 0.3794, 0.8794, 0]]}}, "notes_on_the_results": {"notes": ["The formation energy is relative to double hcp La, ferromagnetic fcc Co (lower in r²SCAN than its usual form), fcc Al and α-rhombohedral B.", "The magnetic order is undecided, since the lowest states are too close to rank with confidence.", "In its magnetic order, a distortion shifts atoms by up to 0.01 Å, which is averaged out in the structure that is given.", "Its electrons could fill whole bands, but these overlap the next by at least 1.25 eV."]}, "run_times": {"relaxation_and_ground_state": ["The learned potential PET-OMat, first guess at the structure, which DFT may not use (20 atoms): 7 s on 4 vCPUs (AMD EPYC).", "r²SCAN single point (20 atoms, 32 k-points, spin-polarised): 12 min on 4 vCPUs (Intel Xeon).", "r²SCAN relaxation, 4 runs (spin-polarised): from 31 s (20 atoms, 144 k-points, 6 steps) to 1.7 min (40 atoms, 72 k-points, 5 steps) on 16 vCPUs, summing to 3.6 min.", "r²SCAN single point (20 atoms, 162 k-points, light settings): 18 s on 4 vCPUs (Intel Xeon).", "r²SCAN single point, 86 runs (spin-polarised): from 8 s (20 atoms, 162 k-points, light settings) to 81 s (40 atoms, 160 k-points) on 16 vCPUs, summing to 36 min.", "r²SCAN single point with band energies (20 atoms, 320 k-points, bands at 132 k-points, spin-polarised): 36 s on 16 vCPUs (AMD EPYC).", "Together these used 12 vCPU-hours."]}}